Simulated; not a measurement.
{"defect": "a vacancy of Al", "place": "1.0 Å into the Al₀.₂₅Ga₀.₇₅N from interface 2, the N face, (000-1), of GaN against Al₀.₂₅Ga₀.₇₅N", "stack": "Al₀.₂₅Ga₀.₇₅N on GaN(0001)", "series": ["the Al vacancy in a stack of Al₀.₂₅Ga₀.₇₅N on GaN(0001), by its depth at interface 2, the N face, (000-1), of GaN against Al₀.₂₅Ga₀.₇₅N"], "model": "The clean cell has 320 atoms and is 12.7 × 11.0 Å in the plane. It repeats 13 Å of GaN and 13 Å of Al₀.₂₅Ga₀.₇₅N, with no vacuum. The cell is a coherent (0001) superlattice of 13 Å of GaN and 13 Å of Al₀.₂₅Ga₀.₇₅N, with GaN's r²SCAN lattice constant in the plane (a = 3.184 Å). The Al₀.₂₅Ga₀.₇₅N is stretched by 0.7%. An alloy is ordered, so that each site's four neighbours have their sublattice's mean composition, and its band edges differ somewhat from a random one's. The stack has no carriers to screen its interfaces' polarisation charges, so each layer has a field, and there is no electron gas. It was built from the ideal lattices, and r²SCAN relaxed its atoms and its period.", "method": "Plane-wave PAW DFT in our DFT code, with waves that fade out about a cutoff of 510 eV and end at 561, the one k-point (¼, ¼, ¼) and 0.01 eV of Gaussian smearing. The meta-GGA r²SCAN and the screened hybrid HSE06 each relaxed all the atoms, at a fixed lattice. The learned potential PET-MAD, which knows no charge, relaxed 78 starts near this site and proposed 32 forms. Rough neutral single points, and then the relaxed states' orbitals, suggested which charges could be stable with the Fermi level between about -0.2 and 3.5 eV on HSE06's scale below. No charge past ±4 was tried, nor past ±2 in a cell that differs from the clean one only by an O atom or an added H. r²SCAN relaxed the likeliest forms, and some that were built by rule, with the charge +4, +3, +2, +1, 0, −1, −2 or −3. In each charge that it held, it also relaxed any new form among the lowest two that another learned potential found from those forms and 32 or more distortions. That search had two rounds, whose starts and forms are counted together, repeats included. The second had more and other distortions, and handed up to twice as many forms to r²SCAN. HSE06 relaxed the lowest of them and further starts, with the charge +4, +3, +2, +1, 0, −1, −2 or −3. Each charge's lowest state was then solved again, in every functional, with a free spin and a search for lower electronic states. A charge counts only if it stays at the defect. Its periodic images are removed by this study's own solution of Komsa and Pasquarello's model, with a Gaussian charge and a fitted dipole between layers of calculated permittivity, lined up at the far atoms. As a check, HSE06 relaxed each state again in a cell of twice the area, without that search. A layer's band edges are calculated apart, in the same functional on a k-mesh, and lined up by the potential at its inner atoms. They are the bulk material's, and lack a thin layer's confinement, though a monolayer's are those of the lone sheet. A crystal's have r²SCAN's shift from spin–orbit coupling, which nothing else has, and a glass's lie in the tails of its bands. No energy has vibrations or temperature.", "known_errors": "Against 10 measured levels of dangling bonds at Si and SiC under SiO₂, HSE06 was 0.58 eV off on average (28% of the gap). That failed our check, as it did no better between like cases than predicting no change. On Si its +1/0 levels were on average 0.31 eV too low (28%), and its 0/−1 levels 0.13 eV too high (12%). On SiC those of a C adatom over a second-layer C, which may not be the measured centre, were 2.01 eV too high (62%). Against 46 measured levels of main-group defects in bulk crystals, placed in the middle of such stacks' channels, HSE06 gave a value for 43, and was 0.13 eV off on average (7% of the gap). That missed our marks, but beat predicting no change between like cases. Against 24 measured levels of transition metals placed likewise, HSE06 was 0.18 eV off on average (13% of the gap). That passed our check. Against 7 measured valence offsets of heterojunctions, HSE06 was 0.12 eV off on average (23% of their size). That missed our marks, but beat predicting no change between like cases. HSE06's isotropic hyperfine couplings were a median of 22% from 9 measured ones. That missed our marks, but beat predicting no change between like cases. A 4×4 k-mesh moved r²SCAN's formation energies of seven defects by up to 0.03 eV (about 1%) in a stack on Si that is 12 Å wide, and a Si vacancy's by 0.18 eV (about 5%) in one of 11 Å. The search for forms had one round unless the method says two, and it can miss a lower one, above all in a glass. After one round, a harder search put some charge over 0.1 eV lower in r²SCAN in 18 of 70 random defects, by 0.55 eV on average (19% of those formation energies) and up to 1.3. After two, a third round did so in 8 of 50 others, by 0.47 eV on average (23% of those formation energies) and up to 1.0. A state with fewer than two unpaired electrons had our DFT code's light search for lower electronic states, and its standard one lowered none of 180 such states. In 139 defects, VASP's r²SCAN levels on the same structures differed by 0.02 eV on average (0.8% of the first layer's HSE06 gap).", "notes": ["In HSE06's charge +4, +3 and +2 a neighbouring N has moved into the vacant site and left its own, which makes another defect. So a level between such a charge and another joins two different defects.", "In charge +4 the atoms ended in different forms in HSE06 and r²SCAN, so part of their difference is one of structure.", "HSE06's charge +1 has opposed spins, and is a broken-symmetry state."], "conventions": "Edges, levels and orbitals count from each functional's own valence edge of GaN, where that layer comes nearest to the defect. A formation energy has the Fermi level there, and exchanges atoms with fcc Al. A solid element has its r²SCAN structure, a dense k-mesh, and no spin unless it's Cr, Mn, Fe, Co or Ni. A hybrid's energy for a metal is a doubtful zero, as the program often warned there of an unstable state, and its search lowered Co and Ni by 0.1 to 0.3 eV an atom. Atoms keep their numbers in the clean stack. The near atoms' places count from the defect's centre, with z across the layers. Each is at its periodic image nearest that, so a bond may cross the cell's edge. An IAO charge is an atom's charge in our DFT code's intrinsic atomic orbitals. A distortion includes any shift of whole layers against each other, which so small a cell can exaggerate.", "the_site_in_the_clean_stack_in_HSE06": {"atoms": [{"atom": "Al307", "bonds_angstrom": ["N 1.899", "N 1.900", "N 1.900", "N 1.900"], "bond_angles_degrees": [108.8, 108.8, 108.8, 110.1, 110.2, 110.2], "iao_charge": 1.08}], "distances_between_its_neighbours_angstrom": [3.09, 3.09, 3.09, 3.11, 3.12, 3.12]}, "band_edges_eV": {"HSE06": {"GaN": {"valence": 0.0, "conduction": 3.21}, "Al₀.₂₅Ga₀.₇₅N": {"valence": -0.22, "conduction": 3.49}}, "HISS": {"GaN": {"valence": 0.0, "conduction": 4.06}, "Al₀.₂₅Ga₀.₇₅N": {"valence": -0.25, "conduction": 4.35}}, "TASK": {"GaN": {"valence": 0.0, "conduction": 3.11}, "Al₀.₂₅Ga₀.₇₅N": {"valence": -0.23, "conduction": 3.45}}, "r²SCAN": {"GaN": {"valence": 0.0, "conduction": 2.36}, "Al₀.₂₅Ga₀.₇₅N": {"valence": -0.21, "conduction": 2.68}}, "G₀W₀ from HSE06, in the bulk crystal, on HSE06's scale, with no like correction to the defect's levels": {"known_error": "G₀W₀'s edges aren't shown to be better than the hybrids'. It has no vertex terms or vibrations, its gap of Si is 1.41 eV, or 26% over the 1.12 measured at room temperature, and a start from r²SCAN made seven crystals' gaps 6 to 15% narrower.", "GaN": {"valence": -0.8, "conduction": 3.11}, "Al₀.₂₅Ga₀.₇₅N": {"valence": -1.05, "conduction": 3.43}}}, "lowest held charges as the Fermi level rises through the gap of GaN": {"HSE06": ["+4", "+3", "0", "−1", "−2", "−3"], "HISS": ["+4", "+3", "+1", "0", "−1", "−2", "−3"], "TASK": ["+3", "0", "−1", "−2", "−3"], "r²SCAN": ["+3", "0", "−1", "−2", "−3"]}, "charge_transition_levels": [{"charges": "+4/+3", "eV": {"HSE06": 0.03, "HISS": 0.22, "TASK": -0.73, "r²SCAN": -0.48}, "against GaN": {"in the gap": ["HSE06", "HISS"], "under the valence edge": ["TASK", "r²SCAN"]}, "in_HSE06": {"both_charges_can_be_the_lowest": true, "mass_weighted_distortion_angstrom_root_u": 6.3, "note": "The two charges differ in their bonds, so the distortion and any relaxation energy include that rebonding, which may have a barrier.", "from the edges of GaN, eV": {"over_valence": 0.03, "under_conduction": 3.18}, "from the edges of Al₀.₂₅Ga₀.₇₅N, eV": {"over_valence": 0.25, "under_conduction": 3.46}, "at the fixed atoms of charge +4": {"vertical_level_eV": 1.21, "relaxation_energy_eV": 1.18}, "at the fixed atoms of charge +3": {"vertical_level_eV": -0.48}, "eV in a cell of twice the area": 0.08}}, {"charges": "+3/+2", "eV": {"HSE06": 0.93, "HISS": 1.56, "TASK": 0.65, "r²SCAN": 0.37}, "against GaN": {"in the gap": ["HSE06", "HISS", "TASK", "r²SCAN"]}, "in_HSE06": {"both_charges_can_be_the_lowest": false, "mass_weighted_distortion_angstrom_root_u": 14.4, "note": "The two charges differ in their bonds, so the distortion and any relaxation energy include that rebonding, which may have a barrier.", "from the edges of GaN, eV": {"over_valence": 0.93, "under_conduction": 2.28}, "from the edges of Al₀.₂₅Ga₀.₇₅N, eV": {"over_valence": 1.15, "under_conduction": 2.57}, "at the fixed atoms of charge +3": {"vertical_level_eV": 2.07, "relaxation_energy_eV": 1.14}, "at the fixed atoms of charge +2": {"vertical_level_eV": -0.29, "relaxation_energy_eV": 1.21}, "eV in a cell of twice the area": 0.82}}, {"charges": "+3/0", "eV": {"HSE06": 0.85, "HISS": 1.09, "TASK": 0.11, "r²SCAN": 0.11}, "against GaN": {"in the gap": ["HSE06", "HISS", "TASK", "r²SCAN"]}, "in_HSE06": {"both_charges_can_be_the_lowest": true, "mass_weighted_distortion_angstrom_root_u": 11.6, "note": "The two charges differ in their bonds, so the distortion and any relaxation energy include that rebonding, which may have a barrier.", "from the edges of GaN, eV": {"over_valence": 0.85, "under_conduction": 2.36}, "from the edges of Al₀.₂₅Ga₀.₇₅N, eV": {"over_valence": 1.07, "under_conduction": 2.64}, "eV in a cell of twice the area": 0.8}}, {"charges": "+2/+1", "eV": {"HSE06": 0.94, "HISS": 0.29, "TASK": -0.34, "r²SCAN": -0.05}, "against GaN": {"in the gap": ["HSE06", "HISS"], "under the valence edge": ["TASK", "r²SCAN"]}, "in_HSE06": {"both_charges_can_be_the_lowest": false, "mass_weighted_distortion_angstrom_root_u": 12.1, "note": "The two charges differ in their bonds, so the distortion and any relaxation energy include that rebonding, which may have a barrier.", "from the edges of GaN, eV": {"over_valence": 0.94, "under_conduction": 2.27}, "from the edges of Al₀.₂₅Ga₀.₇₅N, eV": {"over_valence": 1.16, "under_conduction": 2.56}, "at the fixed atoms of charge +2": {"vertical_level_eV": 1.97, "relaxation_energy_eV": 1.03}, "eV in a cell of twice the area": 0.9}}, {"charges": "+1/0", "eV": {"HSE06": 0.69, "HISS": 1.42, "TASK": 0.02, "r²SCAN": 0.01}, "against GaN": {"in the gap": ["HSE06", "HISS", "TASK", "r²SCAN"]}, "in_HSE06": {"both_charges_can_be_the_lowest": false, "mass_weighted_distortion_angstrom_root_u": 1.6, "from the edges of GaN, eV": {"over_valence": 0.69, "under_conduction": 2.52}, "from the edges of Al₀.₂₅Ga₀.₇₅N, eV": {"over_valence": 0.91, "under_conduction": 2.81}, "at the fixed atoms of charge +1": {"vertical_level_eV": 1.04, "relaxation_energy_eV": 0.36}, "at the fixed atoms of charge 0": {"vertical_level_eV": 0.34, "relaxation_energy_eV": 0.35}, "eV in a cell of twice the area": 0.69}}, {"charges": "0/−1", "eV": {"HSE06": 1.37, "HISS": 1.61, "TASK": 0.89, "r²SCAN": 0.94}, "against GaN": {"in the gap": ["HSE06", "HISS", "TASK", "r²SCAN"]}, "in_HSE06": {"both_charges_can_be_the_lowest": true, "mass_weighted_distortion_angstrom_root_u": 1.8, "from the edges of GaN, eV": {"over_valence": 1.37, "under_conduction": 1.84}, "from the edges of Al₀.₂₅Ga₀.₇₅N, eV": {"over_valence": 1.59, "under_conduction": 2.12}, "at the fixed atoms of charge 0": {"vertical_level_eV": 1.94, "relaxation_energy_eV": 0.56}, "at the fixed atoms of charge −1": {"vertical_level_eV": 0.9, "relaxation_energy_eV": 0.48}, "eV in a cell of twice the area": 1.4}}, {"charges": "−1/−2", "eV": {"HSE06": 1.76, "HISS": 2.21, "TASK": 1.26, "r²SCAN": 1.3}, "against GaN": {"in the gap": ["HSE06", "HISS", "TASK", "r²SCAN"]}, "in_HSE06": {"both_charges_can_be_the_lowest": true, "mass_weighted_distortion_angstrom_root_u": 1.8, "from the edges of GaN, eV": {"over_valence": 1.76, "under_conduction": 1.45}, "from the edges of Al₀.₂₅Ga₀.₇₅N, eV": {"over_valence": 1.98, "under_conduction": 1.73}, "at the fixed atoms of charge −1": {"vertical_level_eV": 2.38, "relaxation_energy_eV": 0.62}, "at the fixed atoms of charge −2": {"vertical_level_eV": 1.23, "relaxation_energy_eV": 0.53}, "eV in a cell of twice the area": 1.78}}, {"charges": "−2/−3", "eV": {"HSE06": 2.17, "HISS": 2.64, "TASK": 1.69, "r²SCAN": 1.7}, "against GaN": {"in the gap": ["HSE06", "HISS", "TASK", "r²SCAN"]}, "in_HSE06": {"both_charges_can_be_the_lowest": true, "mass_weighted_distortion_angstrom_root_u": 1.8, "from the edges of GaN, eV": {"over_valence": 2.17, "under_conduction": 1.04}, "from the edges of Al₀.₂₅Ga₀.₇₅N, eV": {"over_valence": 2.39, "under_conduction": 1.32}, "at the fixed atoms of charge −2": {"vertical_level_eV": 2.87, "relaxation_energy_eV": 0.7}, "at the fixed atoms of charge −3": {"vertical_level_eV": 1.61, "relaxation_energy_eV": 0.56}, "eV in a cell of twice the area": 2.16}}], "U = E(q+1) + E(q−1) − 2E(q), in eV, by q": {"+3": {"HSE06": 0.9, "HISS": 1.34, "TASK": 1.38, "r²SCAN": 0.85}, "+2": {"HSE06": 0.01, "HISS": -1.27, "TASK": -0.99, "r²SCAN": -0.42}, "+1": {"HSE06": -0.25, "HISS": 1.13, "TASK": 0.36, "r²SCAN": 0.06}, "0": {"HSE06": 0.69, "HISS": 0.19, "TASK": 0.87, "r²SCAN": 0.93}, "−1": {"HSE06": 0.39, "HISS": 0.6, "TASK": 0.38, "r²SCAN": 0.36}, "−2": {"HSE06": 0.41, "HISS": 0.43, "TASK": 0.42, "r²SCAN": 0.4}}, "charge_states": [{"charge": "+4", "formation_energy_eV": {"HSE06": 7.14, "HISS": 6.6, "r²SCAN": 9.52}, "in_HSE06": {"net_spin_moment_mu_B": 1, "atoms": [{"atom": "N3", "bonds_angstrom": {"N303": 1.426, "Ga27": 2.079, "Ga23": 2.082, "Ga31": 2.212}, "bond_angles_degrees": [98.8, 99.1, 102.8, 113.5, 113.5, 125.8], "iao_charge": -0.53, "iao_charge_in_the_clean_stack": -0.91}, {"atom": "N303", "bonds_angstrom": {"N3": 1.426, "N295": 1.433, "N299": 1.436}, "bond_angles_degrees": [118.1, 118.1, 118.1], "iao_charge": 0.26, "iao_charge_in_the_clean_stack": -0.91}, {"atom": "N299", "bonds_angstrom": {"N303": 1.436, "Ga311": 2.085, "Ga283": 2.144, "Ga320": 2.146}, "bond_angles_degrees": [96.9, 101.3, 102.5, 108.1, 121.8, 122.8], "iao_charge": -0.53, "iao_charge_in_the_clean_stack": -0.91}, {"atom": "N295", "bonds_angstrom": {"N303": 1.433, "Ga315": 2.074, "Ga279": 2.145, "Ga318": 2.169}, "bond_angles_degrees": [96.7, 101.2, 101.9, 107.8, 122.6, 123.1], "iao_charge": -0.53, "iao_charge_in_the_clean_stack": -0.91}, {"atom": "Ga287", "bonds_angstrom": {"N268": 1.872, "N262": 1.873, "N259": 1.874}, "bond_angles_degrees": [118.3, 118.3, 123.0], "iao_charge": 0.9, "iao_charge_in_the_clean_stack": 0.85}, {"atom": "Ga310", "bonds_angstrom": {"N290": 1.859, "N298": 1.861, "N6": 1.863}, "bond_angles_degrees": [117.0, 118.3, 119.5], "iao_charge": 0.91, "iao_charge_in_the_clean_stack": 0.85}, {"atom": "Ga316", "bonds_angstrom": {"N292": 1.86, "N296": 1.862, "N12": 1.865}, "bond_angles_degrees": [116.6, 118.3, 120.5], "iao_charge": 0.91, "iao_charge_in_the_clean_stack": 0.85}], "distances_across_the_defect_angstrom": {"N3–N303": 1.43, "N303–N295": 1.43, "N303–N299": 1.44, "N3–N295": 2.45, "N3–N299": 2.45, "N299–N295": 2.46}, "new_bonds_angstrom": {"N3–N303": 1.43, "N295–N303": 1.43, "N299–N303": 1.44}, "broken_bonds_angstrom": {"Ga287–N303": 4.04, "N303–Ga310": 3.94, "N303–Ga316": 3.94}, "largest_move_of_a_host_atom_angstrom": {"within 5 Å": 2.36, "beyond": 0.13}, "hirshfeld_spins": {"N303": 0.41, "N3": 0.11, "N295": 0.11, "N299": 0.1}, "hyperfine_couplings_MHz": [{"atom": "N303", "isotope": "N-14", "isotropic": 62.4, "principal_values": [32.7, 32.7, 121.8]}, {"atom": "Ga315", "isotope": "Ga-69", "isotropic": 71.4, "principal_values": [58.4, 59.3, 96.4]}, {"atom": "Ga311", "isotope": "Ga-69", "isotropic": 68.0, "principal_values": [55.4, 56.3, 92.4]}, {"atom": "N295", "isotope": "N-14", "isotropic": 6.3, "principal_values": [-0.3, 0.4, 18.7]}], "localised_orbitals": [{"eV": -0.86, "spin": "up", "filling": 1.0, "share_on_the_near_atoms": 0.37, "largest_shares": {"N303": 0.12, "N3": 0.07, "N295": 0.06, "N299": 0.06}}, {"eV": 1.06, "spin": "down", "filling": 0.0, "share_on_the_near_atoms": 0.81, "largest_shares": {"N303": 0.32, "N3": 0.09, "N295": 0.09, "N299": 0.09}}, {"eV": 1.64, "spin": "up", "filling": 0.0, "share_on_the_near_atoms": 0.58, "largest_shares": {"Ga310": 0.2, "Ga316": 0.2, "Ga287": 0.09, "N298": 0.04}}, {"eV": 1.73, "spin": "down", "filling": 0.0, "share_on_the_near_atoms": 0.58, "largest_shares": {"Ga310": 0.18, "Ga316": 0.17, "Ga287": 0.08, "N303": 0.08}}], "included_correction_for_periodic_images_eV": 1.41, "near_atoms_angstrom": {"N303": [-0.38, 0.23, 0.15], "N3": [-0.15, 0.09, 1.55], "N295": [-1.35, -0.63, -0.46], "N299": [-0.13, 1.5, -0.46], "Ga31": [1.59, -0.91, 2.48], "Ga320": [1.59, 2.68, 0.04], "Ga279": [-1.53, -0.87, -2.58], "Ga283": [-0.01, 1.77, -2.58], "Ga318": [-1.53, -2.74, 0.05], "Ga23": [-1.67, -0.91, 2.55], "Ga27": [-0.05, 1.91, 2.55], "Ga315": [-3.23, 0.09, 0.03], "Ga311": [-1.71, 2.77, 0.03], "N259": [0.02, 0.0, -3.28], "Ga310": [1.61, -3.17, 0.1], "Ga316": [3.56, 0.19, 0.09], "Ga287": [1.63, -0.94, -3.15], "N12": [3.17, 0.01, 1.91], "N6": [1.58, -2.75, 1.91], "N292": [3.17, 1.83, -0.69], "N290": [0.0, -3.68, -0.68], "N262": [1.58, -2.81, -3.18], "N268": [3.23, 0.04, -3.18], "N296": [4.86, -0.92, -0.64], "N298": [3.22, -3.76, -0.64]}}, "change of HSE06's formation energy in a cell of twice the area, eV": 0.08, "higher_forms_without_the_electronic_search": {"r²SCAN": [{"eV_higher": 0.09, "net_spin_moment_mu_B": 1, "new_bonds_angstrom": {"N3–N303": 1.44, "N295–N303": 1.45, "N299–N303": 1.46}, "broken_bonds_angstrom": {"Ga287–N303": 3.98, "N303–Ga310": 3.9, "N303–Ga316": 3.89}}]}}, {"charge": "+3", "formation_energy_eV": {"HSE06": 7.17, "HISS": 6.82, "r²SCAN": 9.04}, "in_HSE06": {"net_spin_moment_mu_B": 0, "atoms": [{"atom": "N3", "bonds_angstrom": {"N303": 1.262, "Ga23": 2.015, "Ga31": 2.102}, "bond_angles_degrees": [109.4, 117.4, 118.9], "iao_charge": -0.36, "iao_charge_in_the_clean_stack": -0.91}, {"atom": "N303", "bonds_angstrom": {"N3": 1.262, "N295": 1.391}, "bond_angles_degrees": [120.2], "iao_charge": 0.1, "iao_charge_in_the_clean_stack": -0.91}, {"atom": "N299", "bonds_angstrom": {"Ga320": 1.849, "Ga311": 1.861, "Ga283": 1.87}, "bond_angles_degrees": [110.5, 110.8, 114.8], "iao_charge": -0.93, "iao_charge_in_the_clean_stack": -0.91}, {"atom": "N295", "bonds_angstrom": {"N303": 1.391, "Ga318": 2.056, "Ga315": 2.059, "Ga279": 2.122}, "bond_angles_degrees": [98.2, 101.2, 102.8, 108.3, 119.7, 124.2], "iao_charge": -0.51, "iao_charge_in_the_clean_stack": -0.91}, {"atom": "Ga27", "bonds_angstrom": {"N7": 1.864, "N16": 1.874, "N43": 1.884}, "bond_angles_degrees": [115.6, 115.8, 119.6], "iao_charge": 0.91, "iao_charge_in_the_clean_stack": 0.85}, {"atom": "Ga287", "bonds_angstrom": {"N259": 1.866, "N268": 1.879, "N262": 1.884}, "bond_angles_degrees": [118.5, 118.6, 121.4], "iao_charge": 0.9, "iao_charge_in_the_clean_stack": 0.85}, {"atom": "Ga310", "bonds_angstrom": {"N290": 1.86, "N298": 1.873, "N6": 1.875}, "bond_angles_degrees": [115.1, 117.7, 119.8], "iao_charge": 0.9, "iao_charge_in_the_clean_stack": 0.85}, {"atom": "Ga316", "bonds_angstrom": {"N292": 1.855, "N296": 1.874, "N12": 1.878}, "bond_angles_degrees": [115.9, 118.1, 120.0], "iao_charge": 0.92, "iao_charge_in_the_clean_stack": 0.85}], "distances_across_the_defect_angstrom": {"N3–N303": 1.26, "N303–N295": 1.39, "N3–N295": 2.3, "N303–N299": 2.79, "N299–N295": 3.22, "N3–N299": 3.24}, "new_bonds_angstrom": {"N3–N303": 1.26, "N295–N303": 1.39}, "broken_bonds_angstrom": {"N3–Ga27": 2.88, "Ga287–N303": 3.76, "N303–Ga310": 3.05, "N303–Ga316": 3.83}, "largest_move_of_a_host_atom_angstrom": {"within 5 Å": 1.96, "beyond": 0.11}, "localised_orbitals": [{"eV": -0.48, "spin": "both", "filling": 1.0, "share_on_the_near_atoms": 0.74, "largest_shares": {"N299": 0.58}}, {"eV": 1.9, "spin": "both", "filling": 0.0, "share_on_the_near_atoms": 0.76, "largest_shares": {"N303": 0.26, "N3": 0.17, "Ga310": 0.08, "N295": 0.06}}, {"eV": 2.23, "spin": "both", "filling": 0.0, "share_on_the_near_atoms": 0.63, "largest_shares": {"Ga316": 0.17, "N303": 0.12, "Ga310": 0.1, "Ga287": 0.08}}], "included_correction_for_periodic_images_eV": 0.74, "near_atoms_angstrom": {"N303": [-0.21, -0.66, 0.22], "N3": [-0.17, -0.47, 1.47], "N295": [-1.42, -0.9, -0.42], "N299": [0.01, 1.97, -0.67], "Ga279": [-1.5, -0.9, -2.54], "Ga31": [1.6, -0.97, 2.48], "Ga283": [0.02, 1.89, -2.53], "Ga311": [-1.56, 2.75, -0.05], "Ga320": [1.56, 2.76, -0.05], "Ga315": [-3.18, 0.06, 0.05], "N259": [0.01, 0.04, -3.25], "Ga23": [-1.76, -1.01, 2.58], "Ga318": [-1.62, -2.89, 0.04], "Ga27": [-0.02, 2.16, 2.65], "Ga310": [1.57, -3.14, 0.08], "Ga316": [3.52, 0.22, 0.07], "Ga287": [1.61, -0.9, -3.06], "N12": [3.15, 0.01, 1.9], "N16": [1.6, 2.77, 1.93], "N7": [-1.63, 2.76, 1.93], "N6": [1.58, -2.81, 1.93], "N290": [-0.02, -3.71, -0.68], "N292": [3.2, 1.88, -0.7], "N262": [1.57, -2.78, -3.16], "N268": [3.23, 0.05, -3.18], "N43": [-0.02, 1.84, 4.51], "N298": [3.21, -3.7, -0.63], "N296": [4.85, -0.9, -0.63]}}, "change of HSE06's formation energy in a cell of twice the area, eV": 0.14, "higher_forms_without_the_electronic_search": {"HSE06": [{"eV_higher": 0.12, "net_spin_moment_mu_B": 0, "new_bonds_angstrom": {"N3–N303": 1.54, "N295–N303": 1.53, "N299–N303": 1.53}, "broken_bonds_angstrom": {"Ga287–N303": 3.75, "N303–Ga310": 3.67, "N303–Ga316": 3.67}}], "r²SCAN": [{"eV_higher": 0.15, "net_spin_moment_mu_B": 0, "new_bonds_angstrom": {"N3–N303": 1.57, "N295–N303": 1.56, "N299–N303": 1.56}, "broken_bonds_angstrom": {"Ga287–N303": 3.7, "N303–Ga310": 3.64, "N303–Ga316": 3.64}}, {"eV_higher": 0.19, "net_spin_moment_mu_B": 0, "new_bonds_angstrom": {"N3–N299": 1.57, "N295–N299": 1.56, "N299–N303": 1.57}, "broken_bonds_angstrom": {"Ga283–N299": 3.69, "N299–Ga311": 3.62, "N299–Ga320": 3.62}}, {"eV_higher": 0.29, "net_spin_moment_mu_B": 0, "new_bonds_angstrom": {"N3–N303": 1.32, "N295–N303": 1.4, "N299–N303": 1.4}, "broken_bonds_angstrom": {"N3–Ga31": 2.73, "Ga287–N303": 3.74, "N303–Ga310": 3.74, "N303–Ga316": 3.72}}, {"eV_higher": 0.34, "net_spin_moment_mu_B": 0, "new_bonds_angstrom": {"N3–N299": 1.32, "N295–N299": 1.39, "N299–N303": 1.4}, "broken_bonds_angstrom": {"N3–Ga27": 2.71, "Ga283–N299": 3.73, "N299–Ga311": 3.71, "N299–Ga320": 3.71}}]}}, {"charge": "+2", "formation_energy_eV": {"HSE06": 8.1, "HISS": 8.38, "r²SCAN": 9.41}, "in_HSE06": {"net_spin_moment_mu_B": 1, "atoms": [{"atom": "N3", "bonds_angstrom": {"N295": 1.419, "Ga27": 2.055, "Ga31": 2.057, "Ga23": 2.266}, "bond_angles_degrees": [98.7, 99.0, 104.4, 113.1, 113.2, 125.6], "iao_charge": -0.53, "iao_charge_in_the_clean_stack": -0.91}, {"atom": "N303", "bonds_angstrom": {"N295": 1.433, "Ga316": 2.061, "Ga287": 2.131, "Ga310": 2.169}, "bond_angles_degrees": [95.9, 102.4, 103.5, 107.6, 122.3, 122.3], "iao_charge": -0.54, "iao_charge_in_the_clean_stack": -0.91}, {"atom": "N299", "bonds_angstrom": {"N295": 1.433, "Ga320": 2.065, "Ga283": 2.131, "Ga311": 2.159}, "bond_angles_degrees": [95.9, 102.5, 103.1, 108.2, 122.0, 122.1], "iao_charge": -0.54, "iao_charge_in_the_clean_stack": -0.91}, {"atom": "N295", "bonds_angstrom": {"N3": 1.419, "N303": 1.433, "N299": 1.433}, "bond_angles_degrees": [118.1, 118.2, 118.7], "iao_charge": 0.27, "iao_charge_in_the_clean_stack": -0.91}, {"atom": "Ga279", "bonds_angstrom": {"N267": 1.94, "N270": 1.94, "N259": 1.959}, "bond_angles_degrees": [106.8, 107.0, 113.7], "iao_charge": 0.68, "iao_charge_in_the_clean_stack": 0.85}, {"atom": "Ga315", "bonds_angstrom": {"N304": 1.946, "N291": 1.957, "N11": 1.963}, "bond_angles_degrees": [104.2, 108.2, 109.5], "iao_charge": 0.65, "iao_charge_in_the_clean_stack": 0.85}, {"atom": "Ga318", "bonds_angstrom": {"N297": 1.944, "N290": 1.958, "N14": 1.962}, "bond_angles_degrees": [104.3, 108.3, 108.6], "iao_charge": 0.65, "iao_charge_in_the_clean_stack": 0.85}], "distances_across_the_defect_angstrom": {"N3–N295": 1.42, "N303–N295": 1.43, "N299–N295": 1.43, "N3–N303": 2.45, "N3–N299": 2.45, "N303–N299": 2.47}, "new_bonds_angstrom": {"N3–N295": 1.42, "N295–N299": 1.43, "N295–N303": 1.43}, "broken_bonds_angstrom": {"Ga279–N295": 3.62, "N295–Ga315": 3.61, "N295–Ga318": 3.63}, "largest_move_of_a_host_atom_angstrom": {"within 5 Å": 2.41, "beyond": 0.06}, "hirshfeld_spins": {"N295": 0.42, "N3": 0.11, "N299": 0.1, "N303": 0.1}, "hyperfine_couplings_MHz": [{"atom": "N295", "isotope": "N-14", "isotropic": 66.0, "principal_values": [35.0, 35.0, 128.0]}, {"atom": "Ga320", "isotope": "Ga-69", "isotropic": 87.7, "principal_values": [75.2, 76.1, 111.7]}, {"atom": "Ga316", "isotope": "Ga-69", "isotropic": 81.8, "principal_values": [69.4, 70.4, 105.5]}, {"atom": "N3", "isotope": "N-14", "isotropic": 5.9, "principal_values": [-0.7, -0.1, 18.6]}], "localised_orbitals": [{"eV": -0.43, "spin": "down", "filling": 1.0, "share_on_the_near_atoms": 0.46, "largest_shares": {"Ga318": 0.14, "Ga315": 0.14, "Ga279": 0.12, "N270": 0.05}}, {"eV": -0.16, "spin": "up", "filling": 1.0, "share_on_the_near_atoms": 0.63, "largest_shares": {"N295": 0.18, "N3": 0.09, "N299": 0.07, "N303": 0.07}}, {"eV": 1.81, "spin": "down", "filling": 0.0, "share_on_the_near_atoms": 0.81, "largest_shares": {"N295": 0.36, "N3": 0.1, "N299": 0.09, "N303": 0.09}}], "included_correction_for_periodic_images_eV": 0.37, "near_atoms_angstrom": {"N295": [0.41, 0.25, 0.16], "N3": [0.18, 0.11, 1.55], "N303": [1.38, -0.62, -0.45], "N299": [0.15, 1.52, -0.45], "Ga287": [1.51, -0.87, -2.56], "Ga283": [0.0, 1.75, -2.56], "Ga23": [-1.61, -0.93, 2.49], "Ga310": [1.5, -2.73, 0.03], "Ga311": [-1.61, 2.67, 0.03], "Ga31": [1.68, -0.9, 2.53], "Ga27": [0.05, 1.91, 2.53], "Ga315": [-3.17, -0.11, -0.1], "Ga279": [-1.69, -0.98, -2.52], "Ga318": [-1.68, -2.71, -0.09], "N259": [-0.1, -0.05, -3.19], "Ga316": [3.25, 0.09, 0.03], "Ga320": [1.7, 2.8, 0.03], "N11": [-3.15, 0.0, 1.86], "N14": [-1.58, -2.73, 1.87], "N291": [-3.14, 1.76, -0.68], "N290": [-0.05, -3.63, -0.68], "N270": [-1.6, -2.8, -3.17], "N267": [-3.23, 0.01, -3.17], "N304": [-4.85, -0.93, -0.64], "N297": [-3.22, -3.77, -0.63]}}, "change of HSE06's formation energy in a cell of twice the area, eV": 0.03, "higher_forms_without_the_electronic_search": {"HSE06": [{"eV_higher": 0.1, "net_spin_moment_mu_B": 1, "new_bonds_angstrom": {"N3–N303": 1.43, "N295–N303": 1.44}, "broken_bonds_angstrom": {"Ga287–N303": 3.77, "N303–Ga310": 3.0, "N303–Ga316": 3.73}}], "r²SCAN": [{"eV_higher": 0.05, "net_spin_moment_mu_B": 1, "new_bonds_angstrom": {"N3–N299": 1.44, "N295–N299": 1.45, "N299–N303": 1.45}, "broken_bonds_angstrom": {"Ga283–N299": 3.57, "N299–Ga311": 3.57, "N299–Ga320": 3.57}}, {"eV_higher": 0.11, "net_spin_moment_mu_B": 1, "new_bonds_angstrom": {"N3–N303": 1.3, "N295–N303": 1.37}, "broken_bonds_angstrom": {"N3–Ga31": 2.45, "Ga287–N303": 3.57, "N303–Ga310": 3.33, "N303–Ga316": 3.58}}, {"eV_higher": 0.26, "net_spin_moment_mu_B": 1, "new_bonds_angstrom": {"N3–N295": 1.2}, "broken_bonds_angstrom": {"Ga279–N295": 3.71, "N295–Ga315": 3.23, "N295–Ga318": 3.24}}, {"eV_higher": 0.42, "net_spin_moment_mu_B": 1, "new_bonds_angstrom": {"N3–N295": 1.17}, "broken_bonds_angstrom": {"N3–Ga23": 2.61, "Ga279–N295": 3.6, "N295–Ga315": 3.32, "N295–Ga318": 3.33}}]}}, {"charge": "+1", "formation_energy_eV": {"HSE06": 9.04, "HISS": 8.67, "r²SCAN": 9.36}, "in_HSE06": {"net_spin_moment_mu_B": 0, "atoms": [{"atom": "N3", "bonds_angstrom": {"Ga31": 1.939, "Ga27": 1.939, "Ga23": 1.941}, "bond_angles_degrees": [115.9, 115.9, 116.0], "iao_charge": -0.58, "iao_charge_in_the_clean_stack": -0.91}, {"atom": "N303", "bonds_angstrom": {"Ga310": 1.935, "Ga316": 1.935, "Ga287": 1.947}, "bond_angles_degrees": [114.7, 114.7, 117.6], "iao_charge": -0.57, "iao_charge_in_the_clean_stack": -0.91}, {"atom": "N299", "bonds_angstrom": {"Ga311": 1.935, "Ga320": 1.936, "Ga283": 1.948}, "bond_angles_degrees": [114.7, 114.8, 117.8], "iao_charge": -0.57, "iao_charge_in_the_clean_stack": -0.91}, {"atom": "N295", "bonds_angstrom": {"Ga315": 1.935, "Ga318": 1.936, "Ga279": 1.945}, "bond_angles_degrees": [114.8, 114.8, 117.6], "iao_charge": -0.58, "iao_charge_in_the_clean_stack": -0.91}], "distances_across_the_defect_angstrom": {"N3–N303": 3.58, "N3–N299": 3.58, "N3–N295": 3.59, "N303–N295": 3.63, "N299–N295": 3.64, "N303–N299": 3.64}, "largest_move_of_a_host_atom_angstrom": {"within 5 Å": 0.32, "beyond": 0.03}, "hirshfeld_spins": {"N299": -0.76, "N295": 0.76, "N303": -0.76, "N3": 0.75}, "localised_orbitals": [{"eV": 1.25, "spin": "down", "filling": 0.0, "share_on_the_near_atoms": 0.81, "largest_shares": {"N3": 0.35, "N295": 0.34}}, {"eV": 1.27, "spin": "up", "filling": 0.0, "share_on_the_near_atoms": 0.83, "largest_shares": {"N299": 0.36, "N303": 0.34}}, {"eV": 1.72, "spin": "up", "filling": 0.0, "share_on_the_near_atoms": 0.83, "largest_shares": {"N303": 0.38, "N299": 0.36}}], "included_correction_for_periodic_images_eV": 0.09, "near_atoms_angstrom": {"N3": [0.0, 0.0, 2.2], "N303": [1.82, -1.05, -0.71], "N299": [0.0, 2.1, -0.71], "N295": [-1.82, -1.05, -0.71], "Ga23": [-1.64, -0.95, 2.59], "Ga27": [0.0, 1.9, 2.59], "Ga31": [1.65, -0.95, 2.59], "Ga283": [0.0, 1.84, -2.64], "Ga287": [1.59, -0.92, -2.64], "Ga279": [-1.6, -0.92, -2.64], "N259": [0.0, 0.0, -3.23], "Ga316": [3.24, 0.04, 0.01], "Ga315": [-3.24, 0.04, 0.01], "Ga320": [1.66, 2.79, 0.01], "Ga311": [-1.66, 2.79, 0.01], "Ga318": [-1.59, -2.83, 0.01], "Ga310": [1.59, -2.83, 0.01]}}, "change of HSE06's formation energy in a cell of twice the area, eV": -0.01, "higher_forms_without_the_electronic_search": {"HSE06": [{"eV_higher": 0.05, "net_spin_moment_mu_B": 4}], "r²SCAN": [{"eV_higher": 0.07, "net_spin_moment_mu_B": 4}, {"eV_higher": 0.48, "net_spin_moment_mu_B": 0, "new_bonds_angstrom": {"N3–N295": 1.57, "N295–N299": 1.56, "N295–N303": 1.56}, "broken_bonds_angstrom": {"Ga279–N295": 3.34, "N295–Ga315": 3.35, "N295–Ga318": 3.37}}, {"eV_higher": 0.55, "net_spin_moment_mu_B": 0, "new_bonds_angstrom": {"N3–N303": 1.2}, "broken_bonds_angstrom": {"N3–Ga31": 2.38, "Ga287–N303": 3.54, "N303–Ga310": 3.16, "N303–Ga316": 3.15}}, {"eV_higher": 0.78, "net_spin_moment_mu_B": 2, "new_bonds_angstrom": {"N3–N295": 1.43, "N295–N303": 1.43}, "broken_bonds_angstrom": {"Ga279–N295": 3.57, "N295–Ga315": 3.59, "N295–Ga318": 3.41}}, {"eV_higher": 1.42, "net_spin_moment_mu_B": 0}, {"eV_higher": 2.06, "net_spin_moment_mu_B": 0, "new_bonds_angstrom": {"N3–N295": 1.28}, "broken_bonds_angstrom": {"Ga279–N295": 3.76, "N295–Ga315": 2.53, "N295–Ga318": 2.63}}]}}, {"charge": "0", "formation_energy_eV": {"HSE06": 9.72, "HISS": 10.09, "r²SCAN": 9.37}, "in_HSE06": {"net_spin_moment_mu_B": 3, "atoms": [{"atom": "N3", "bonds_angstrom": {"Ga23": 1.913, "Ga31": 1.913, "Ga27": 1.913}, "bond_angles_degrees": [114.6, 114.7, 114.7], "iao_charge": -0.69, "iao_charge_in_the_clean_stack": -0.91}, {"atom": "N303", "bonds_angstrom": {"Ga316": 1.915, "Ga310": 1.916, "Ga287": 1.922}, "bond_angles_degrees": [113.8, 113.8, 116.7], "iao_charge": -0.65, "iao_charge_in_the_clean_stack": -0.91}, {"atom": "N299", "bonds_angstrom": {"Ga311": 1.916, "Ga320": 1.917, "Ga283": 1.923}, "bond_angles_degrees": [113.8, 113.9, 116.8], "iao_charge": -0.65, "iao_charge_in_the_clean_stack": -0.91}, {"atom": "N295", "bonds_angstrom": {"Ga315": 1.916, "Ga318": 1.918, "Ga279": 1.923}, "bond_angles_degrees": [113.9, 113.9, 116.8], "iao_charge": -0.65, "iao_charge_in_the_clean_stack": -0.91}], "distances_across_the_defect_angstrom": {"N3–N303": 3.46, "N3–N299": 3.46, "N3–N295": 3.47, "N303–N295": 3.54, "N303–N299": 3.54, "N299–N295": 3.54}, "largest_move_of_a_host_atom_angstrom": {"within 5 Å": 0.26, "beyond": 0.02}, "hirshfeld_spins": {"N295": 0.63, "N299": 0.62, "N303": 0.62, "N3": 0.56}, "hyperfine_couplings_MHz": [{"atom": "N295", "isotope": "N-14", "isotropic": 12.7, "principal_values": [1.8, 1.8, 34.6]}, {"atom": "N299", "isotope": "N-14", "isotropic": 12.7, "principal_values": [1.9, 1.9, 34.4]}, {"atom": "N303", "isotope": "N-14", "isotropic": 12.8, "principal_values": [2.0, 2.0, 34.3]}, {"atom": "N3", "isotope": "N-14", "isotropic": 13.3, "principal_values": [3.6, 3.6, 32.8]}], "localised_orbitals": [{"eV": 0.47, "spin": "down", "filling": 1.0, "share_on_the_near_atoms": 0.78, "largest_shares": {"N3": 0.21, "N303": 0.16, "N299": 0.16, "N295": 0.15}}, {"eV": 1.79, "spin": "down", "filling": 0.0, "share_on_the_near_atoms": 0.82, "largest_shares": {"N3": 0.39, "N303": 0.18, "N295": 0.12}}, {"eV": 1.83, "spin": "down", "filling": 0.0, "share_on_the_near_atoms": 0.83, "largest_shares": {"N299": 0.41, "N295": 0.12, "N303": 0.12, "N3": 0.08}}, {"eV": 1.89, "spin": "down", "filling": 0.0, "share_on_the_near_atoms": 0.83, "largest_shares": {"N295": 0.32, "N303": 0.27, "N299": 0.12}}], "included_correction_for_periodic_images_eV": 0.0, "near_atoms_angstrom": {"N3": [0.0, 0.0, 2.11], "N303": [1.77, -1.02, -0.69], "N299": [0.0, 2.04, -0.69], "N295": [-1.77, -1.02, -0.69], "Ga31": [1.61, -0.93, 2.56], "Ga27": [0.0, 1.86, 2.56], "Ga23": [-1.61, -0.93, 2.56], "Ga287": [1.58, -0.91, -2.6], "Ga283": [0.0, 1.82, -2.6], "Ga279": [-1.58, -0.91, -2.6], "Ga316": [3.21, 0.03, 0.01], "Ga320": [1.63, 2.77, 0.01], "Ga311": [-1.63, 2.77, 0.01], "Ga315": [-3.21, 0.03, 0.01], "Ga310": [1.58, -2.8, 0.01], "Ga318": [-1.58, -2.8, 0.01], "N259": [0.0, 0.0, -3.24]}}, "change of HSE06's formation energy in a cell of twice the area, eV": 0.0, "higher_forms_without_the_electronic_search": {"HSE06": [{"eV_higher": 0.06, "net_spin_moment_mu_B": 1}], "r²SCAN": [{"eV_higher": 0.13, "net_spin_moment_mu_B": 1}, {"eV_higher": 3.73, "net_spin_moment_mu_B": 3, "new_bonds_angstrom": {"N3–N303": 1.45, "N295–N303": 1.45}, "broken_bonds_angstrom": {"Ga287–N303": 3.38, "N303–Ga310": 2.76, "N303–Ga316": 3.45}}]}}, {"charge": "−1", "formation_energy_eV": {"HSE06": 11.1, "HISS": 11.69, "r²SCAN": 10.31}, "in_HSE06": {"net_spin_moment_mu_B": 2, "atoms": [{"atom": "N3", "bonds_angstrom": {"Ga31": 1.857, "Ga27": 1.858, "Ga23": 1.869}, "bond_angles_degrees": [113.1, 113.2, 114.3], "iao_charge": -0.9, "iao_charge_in_the_clean_stack": -0.91}, {"atom": "N303", "bonds_angstrom": {"Ga316": 1.922, "Ga310": 1.925, "Ga287": 1.928}, "bond_angles_degrees": [115.0, 115.9, 117.8], "iao_charge": -0.58, "iao_charge_in_the_clean_stack": -0.91}, {"atom": "N299", "bonds_angstrom": {"Ga320": 1.923, "Ga311": 1.925, "Ga283": 1.929}, "bond_angles_degrees": [115.1, 116.0, 117.8], "iao_charge": -0.58, "iao_charge_in_the_clean_stack": -0.91}, {"atom": "N295", "bonds_angstrom": {"Ga279": 1.852, "Ga315": 1.86, "Ga318": 1.861}, "bond_angles_degrees": [112.6, 112.6, 114.1], "iao_charge": -0.91, "iao_charge_in_the_clean_stack": -0.91}], "distances_across_the_defect_angstrom": {"N3–N295": 3.4, "N3–N303": 3.47, "N3–N299": 3.48, "N303–N295": 3.53, "N299–N295": 3.54, "N303–N299": 3.64}, "largest_move_of_a_host_atom_angstrom": {"within 5 Å": 0.32, "beyond": 0.05}, "hirshfeld_spins": {"N299": 0.74, "N303": 0.74}, "hyperfine_couplings_MHz": [{"atom": "N299", "isotope": "N-14", "isotropic": 18.7, "principal_values": [-0.7, -0.6, 57.3]}, {"atom": "N303", "isotope": "N-14", "isotropic": 18.7, "principal_values": [-0.7, -0.5, 57.2]}, {"atom": "N3", "isotope": "N-14", "isotropic": 4.6, "principal_values": [2.6, 3.0, 8.1]}, {"atom": "N295", "isotope": "N-14", "isotropic": 3.0, "principal_values": [1.6, 1.8, 5.7]}], "localised_orbitals": [{"eV": 0.43, "spin": "up", "filling": 1.0, "share_on_the_near_atoms": 0.7, "largest_shares": {"N3": 0.33, "N295": 0.25}}, {"eV": 0.43, "spin": "down", "filling": 1.0, "share_on_the_near_atoms": 0.72, "largest_shares": {"N3": 0.27, "N295": 0.27, "N303": 0.04, "N299": 0.04}}, {"eV": 0.84, "spin": "up", "filling": 1.0, "share_on_the_near_atoms": 0.76, "largest_shares": {"N295": 0.38, "N3": 0.29}}, {"eV": 1.07, "spin": "down", "filling": 1.0, "share_on_the_near_atoms": 0.78, "largest_shares": {"N295": 0.35, "N3": 0.33}}, {"eV": 2.19, "spin": "down", "filling": 0.0, "share_on_the_near_atoms": 0.83, "largest_shares": {"N299": 0.32, "N303": 0.31, "N3": 0.06}}, {"eV": 2.47, "spin": "down", "filling": 0.0, "share_on_the_near_atoms": 0.83, "largest_shares": {"N303": 0.37, "N299": 0.36}}], "included_correction_for_periodic_images_eV": 0.09, "near_atoms_angstrom": {"N3": [0.02, 0.01, 2.07], "N295": [-1.71, -0.99, -0.68], "N303": [1.82, -1.05, -0.71], "N299": [0.0, 2.11, -0.71], "Ga23": [-1.55, -0.89, 2.52], "Ga31": [1.56, -0.9, 2.56], "Ga27": [0.0, 1.8, 2.56], "Ga279": [-1.61, -0.93, -2.53], "Ga315": [-3.15, -0.02, -0.01], "Ga318": [-1.6, -2.73, -0.01], "Ga287": [1.57, -0.92, -2.62], "Ga283": [-0.01, 1.82, -2.62], "Ga311": [-1.65, 2.76, 0.02], "Ga310": [1.57, -2.81, 0.02], "Ga316": [3.22, 0.03, 0.03], "Ga320": [1.64, 2.78, 0.03], "N259": [-0.01, -0.01, -3.25]}}, "change of HSE06's formation energy in a cell of twice the area, eV": 0.02, "higher_forms_without_the_electronic_search": {"r²SCAN": [{"eV_higher": 0.64, "net_spin_moment_mu_B": 0}, {"eV_higher": 2.25, "net_spin_moment_mu_B": 0, "new_bonds_angstrom": {"N3–N39": 1.7, "Ga23–N295": 2.05}, "broken_bonds_angstrom": {"Ga23–N39": 2.73}}]}}, {"charge": "−2", "formation_energy_eV": {"HSE06": 12.86, "HISS": 13.9, "r²SCAN": 11.61}, "in_HSE06": {"net_spin_moment_mu_B": 1, "atoms": [{"atom": "N3", "bonds_angstrom": {"Ga31": 1.841, "Ga27": 1.85, "Ga23": 1.85}, "bond_angles_degrees": [115.0, 115.6, 115.7], "iao_charge": -0.91, "iao_charge_in_the_clean_stack": -0.91}, {"atom": "N303", "bonds_angstrom": {"Ga316": 1.92, "Ga310": 1.923, "Ga287": 1.925}, "bond_angles_degrees": [115.5, 115.6, 118.7], "iao_charge": -0.57, "iao_charge_in_the_clean_stack": -0.91}, {"atom": "N299", "bonds_angstrom": {"Ga320": 1.846, "Ga283": 1.847, "Ga311": 1.853}, "bond_angles_degrees": [112.6, 114.1, 115.7], "iao_charge": -0.91, "iao_charge_in_the_clean_stack": -0.91}, {"atom": "N295", "bonds_angstrom": {"Ga279": 1.847, "Ga318": 1.847, "Ga315": 1.851}, "bond_angles_degrees": [112.8, 114.0, 115.9], "iao_charge": -0.91, "iao_charge_in_the_clean_stack": -0.91}], "distances_across_the_defect_angstrom": {"N3–N299": 3.47, "N3–N295": 3.48, "N299–N295": 3.51, "N3–N303": 3.53, "N303–N299": 3.57, "N303–N295": 3.57}, "largest_move_of_a_host_atom_angstrom": {"within 5 Å": 0.33, "beyond": 0.08}, "hirshfeld_spins": {"N303": 0.75}, "hyperfine_couplings_MHz": [{"atom": "N303", "isotope": "N-14", "isotropic": 37.9, "principal_values": [-1.1, -1.1, 115.9]}, {"atom": "Ga287", "isotope": "Ga-69", "isotropic": -104.5, "principal_values": [-110.3, -106.2, -96.9]}, {"atom": "Ga316", "isotope": "Ga-69", "isotropic": -106.5, "principal_values": [-107.7, -107.7, -104.1]}, {"atom": "Ga310", "isotope": "Ga-69", "isotropic": -102.9, "principal_values": [-104.2, -103.9, -100.4]}], "localised_orbitals": [{"eV": 1.33, "spin": "up", "filling": 1.0, "share_on_the_near_atoms": 0.77, "largest_shares": {"N3": 0.39, "N295": 0.15, "N299": 0.15}}, {"eV": 1.34, "spin": "up", "filling": 1.0, "share_on_the_near_atoms": 0.79, "largest_shares": {"N295": 0.32, "N299": 0.31, "N3": 0.05}}, {"eV": 1.41, "spin": "down", "filling": 1.0, "share_on_the_near_atoms": 0.78, "largest_shares": {"N3": 0.34, "N299": 0.23, "N295": 0.12}}, {"eV": 1.41, "spin": "down", "filling": 1.0, "share_on_the_near_atoms": 0.79, "largest_shares": {"N295": 0.35, "N299": 0.24, "N3": 0.1}}, {"eV": 2.73, "spin": "down", "filling": 0.0, "share_on_the_near_atoms": 0.84, "largest_shares": {"N303": 0.69}}], "included_correction_for_periodic_images_eV": 0.38, "near_atoms_angstrom": {"N299": [0.01, 2.02, -0.68], "N295": [-1.74, -1.03, -0.68], "N3": [0.02, -0.01, 2.14], "N303": [1.83, -1.06, -0.71], "Ga23": [-1.56, -0.91, 2.53], "Ga27": [0.0, 1.8, 2.53], "Ga283": [0.0, 1.83, -2.52], "Ga279": [-1.59, -0.92, -2.52], "Ga31": [1.57, -0.91, 2.57], "Ga311": [-1.56, 2.73, -0.02], "Ga315": [-3.15, -0.01, -0.02], "Ga287": [1.56, -0.9, -2.61], "Ga320": [1.57, 2.76, -0.01], "Ga318": [-1.61, -2.74, -0.01], "Ga316": [3.21, 0.05, 0.03], "Ga310": [1.56, -2.82, 0.02], "N259": [-0.01, 0.0, -3.25]}}, "change of HSE06's formation energy in a cell of twice the area, eV": 0.04, "higher_forms_without_the_electronic_search": {"r²SCAN": [{"eV_higher": 0.08, "net_spin_moment_mu_B": 1}]}}, {"charge": "−3", "formation_energy_eV": {"HSE06": 15.03, "HISS": 16.54, "r²SCAN": 13.31}, "in_HSE06": {"net_spin_moment_mu_B": 0, "atoms": [{"atom": "N3", "bonds_angstrom": {"Ga31": 1.838, "Ga23": 1.838, "Ga27": 1.838}, "bond_angles_degrees": [117.2, 117.4, 117.5], "iao_charge": -0.92, "iao_charge_in_the_clean_stack": -0.91}, {"atom": "N303", "bonds_angstrom": {"Ga316": 1.84, "Ga310": 1.842, "Ga287": 1.842}, "bond_angles_degrees": [113.7, 113.7, 117.3], "iao_charge": -0.92, "iao_charge_in_the_clean_stack": -0.91}, {"atom": "N299", "bonds_angstrom": {"Ga311": 1.841, "Ga320": 1.841, "Ga283": 1.843}, "bond_angles_degrees": [113.8, 113.8, 117.1], "iao_charge": -0.92, "iao_charge_in_the_clean_stack": -0.91}, {"atom": "N295", "bonds_angstrom": {"Ga315": 1.84, "Ga318": 1.842, "Ga279": 1.842}, "bond_angles_degrees": [113.7, 113.7, 117.3], "iao_charge": -0.92, "iao_charge_in_the_clean_stack": -0.91}], "distances_across_the_defect_angstrom": {"N303–N295": 3.54, "N299–N295": 3.54, "N303–N299": 3.54, "N3–N303": 3.55, "N3–N295": 3.55, "N3–N299": 3.55}, "largest_move_of_a_host_atom_angstrom": {"within 5 Å": 0.33, "beyond": 0.12}, "localised_orbitals": [{"eV": 0.97, "spin": "both", "filling": 1.0, "share_on_the_near_atoms": 0.73, "largest_shares": {"N3": 0.17, "N303": 0.16, "N295": 0.15, "N299": 0.14}}, {"eV": 1.69, "spin": "both", "filling": 1.0, "share_on_the_near_atoms": 0.78, "largest_shares": {"N3": 0.43, "N295": 0.12, "N303": 0.12}}, {"eV": 1.75, "spin": "both", "filling": 1.0, "share_on_the_near_atoms": 0.8, "largest_shares": {"N299": 0.37, "N295": 0.17, "N303": 0.1}}, {"eV": 1.82, "spin": "both", "filling": 1.0, "share_on_the_near_atoms": 0.78, "largest_shares": {"N303": 0.3, "N295": 0.24, "N299": 0.13}}], "included_correction_for_periodic_images_eV": 0.86, "near_atoms_angstrom": {"N303": [1.77, -1.03, -0.68], "N299": [0.0, 2.04, -0.68], "N295": [-1.77, -1.03, -0.68], "N3": [0.0, 0.0, 2.23], "Ga283": [0.0, 1.82, -2.51], "Ga287": [1.57, -0.91, -2.51], "Ga279": [-1.57, -0.91, -2.51], "Ga27": [0.0, 1.81, 2.53], "Ga31": [1.57, -0.91, 2.53], "Ga23": [-1.57, -0.91, 2.53], "Ga316": [3.15, -0.01, -0.02], "Ga315": [-3.15, -0.01, -0.02], "Ga320": [1.57, 2.74, -0.02], "Ga311": [-1.57, 2.74, -0.02], "Ga318": [-1.59, -2.74, -0.02], "Ga310": [1.59, -2.74, -0.02], "N259": [0.0, 0.0, -3.25]}}, "change of HSE06's formation energy in a cell of twice the area, eV": 0.02}], "agreement_of_the_functionals": {"formation_energies_of_one_sign": "8 of 8"}, "run_times": ["r²SCAN relaxation in our DFT code, 35 runs (319 to 320 atoms): 90 to 958 s each on 16 vCPUs (AMD EPYC, Intel Xeon, Intel Xeon 6975P-C).", "search of the defect's forms with the learned potential PET-MAD, 2 runs (319 atoms): 245 to 424 s each on 16 vCPUs (AMD EPYC, Intel Xeon).", "r²SCAN single point with a search for lower states in our DFT code, 9 runs (319 to 320 atoms): 120 to 576 s each on 32 vCPUs (AMD EPYC, Intel Xeon).", "r²SCAN rough single points on the proposed forms in our DFT code, 8 runs (319 atoms): 183 to 461 s each on 16 vCPUs (AMD EPYC, Intel Xeon).", "r²SCAN relaxation in our DFT code, 27 runs (319 atoms): 139 to 1,230 s each on 32 vCPUs (AMD EPYC, AMD EPYC 9755, Intel Xeon).", "relaxations with a learned potential, and not DFT, 16 runs (319 atoms): 8 to 19 s each on one shared H100.", "HSE06 relaxation in our DFT code, 14 runs (319 to 320 atoms): 226 to 2,368 s each on 32 vCPUs (AMD EPYC, Intel Xeon).", "HSE06 single point with a search for lower states in our DFT code (320 atoms): 52 s on one H200.", "HSE06 single point with a search for lower states in our DFT code, 21 runs (319 atoms): 54 to 373 s each on one H100.", "HISS single point with a search for lower states in our DFT code, 8 runs (319 atoms): 68 to 217 s each on one H100.", "HISS single point with a search for lower states in our DFT code (320 atoms): 78 s on one H200.", "TASK single point with a search for lower states in our DFT code, 9 runs (319 to 320 atoms): 134 to 913 s each on 32 vCPUs (AMD EPYC, Intel Xeon).", "HSE06 relaxation in our DFT code (640 atoms): 900 s on 60 vCPUs (AMD EPYC).", "HSE06 relaxation in our DFT code, 8 runs (639 atoms): 53 to 124 s each on one H100."]}